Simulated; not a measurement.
{"formula": "LaInO3", "space_group": "P2_1/m", "property": "phonon spectrum", "method": {"name": "harmonic phonons by finite displacements in r²SCAN", "program": "The DFT code for the forces and phonopy 4.13 for the interpolation, with our own scripts for the force constants and sums", "known_error": "In our tests of r²SCAN on insulators without moments, the highest optical frequency at Γ, without any longitudinal shift, was typically 1.3% from the measured one (91 crystals) and the entropy at 298 K 1.2% (62), with nine in ten within about 6 and 4%, but one soft polar mode was 30% too low."}, "notes": ["The force constants are from frozen waves at 10 distinct wavevectors, on a superlattice that is at least 13 Å across.", "The LO–TO splitting is from Born charges and ε∞ found by perturbation theory with r²SCAN.", "The optical frequencies at Γ are without the shift of the longitudinal modes.", "The sums over the modes are given whether or not the crystal survives to each temperature, and leave out anharmonicity and thermal expansion.", "An instability between the calculated wavevectors could be missed, as could a weak one to a uniform strain.", "The Debye temperature is that of a Debye spectrum with the same mean frequency, and can lie far from the usual one, which rests on the sound waves.", "The dispersion's lines are in the reciprocal axes of the conventional cell, and run from Γ up to the wave that doubles the primitive cell. A point with * is interpolated, which is least sure for the lowest branches, and can make a real mode imaginary. At ζ = 0 the longitudinal modes have their shift for that direction.", "Wavevectors q are in the reciprocal axes of the conventional cell.", "The remaining notes are on the crystal's structure and ground state.", "The gap in r²SCAN is typically 20 to 30% too narrow, by our tests."], "values": {"has_imaginary_modes": false, "highest_frequency_cm-1": 654, "optical_frequencies_at_gamma_cm-1": [85, 90, 103, 104, 141, 147, 171, 186, 201, 203, 240, 241, 274, 278, 292, 296, 296, 314, 345, 356, 425, 534, 535, 545, 561, 580, 618], "highest_longitudinal_frequency_at_gamma_cm-1": 654, "frequencies_at_zone_boundary_cm-1": {"q = (0, 0, 1/2)": [31, 61, 74, 85, 92, 105, 109, 147, 149, 165, 175, 202, 244, 249, 251, 257, 270, 283, 289, 316, 325, 328, 429, 471, 532, 535, 554, 574, 618, 618], "q = (1/2, 0, 1/2)": [55, 73, 85, 92, 99, 106, 116, 120, 143, 163, 173, 189, 208, 236, 245, 249, 272, 286, 310, 314, 324, 331, 424, 460, 527, 536, 573, 584, 596, 619], "q = (1/2, 0, 0)": [55, 66, 71, 83, 110, 112, 123, 142, 155, 158, 170, 180, 206, 224, 237, 245, 276, 288, 289, 311, 355, 387, 400, 420, 526, 535, 551, 617, 619, 619], "q = (1/2, 1/2, 1/2)": [69, 69, 96, 96, 124, 124, 128, 128, 189, 189, 215, 215, 224, 224, 247, 247, 268, 268, 285, 285, 379, 379, 411, 411, 488, 488, 540, 540, 641, 641], "q = (1/2, 1/2, 0)": [75, 75, 114, 114, 123, 123, 148, 148, 182, 182, 210, 210, 228, 228, 246, 246, 268, 268, 288, 288, 372, 372, 409, 409, 480, 480, 546, 546, 645, 645], "q = (0, 1/2, 1/2)": [99, 99, 106, 106, 117, 117, 155, 155, 182, 182, 216, 216, 224, 224, 232, 232, 269, 269, 323, 323, 354, 354, 404, 404, 486, 486, 542, 542, 645, 645], "q = (0, 1/2, 0)": [102, 102, 104, 104, 123, 123, 162, 162, 172, 172, 190, 190, 224, 224, 242, 242, 274, 274, 323, 323, 345, 345, 421, 421, 496, 496, 535, 535, 641, 641]}, "dispersion_cm-1": {"(ζ, 0, 0)": {"ζ = 0": [0, 0, 0, 85, 90, 103, 104, 141, 147, 171, 186, 202, 230, 240, 241, 274, 278, 292, 296, 305, 314, 347, 425, 436, 534, 535, 546, 580, 618, 645], "ζ = 1/4*": [31, 43, 75, 83, 97, 101, 106, 145, 146, 169, 177, 204, 207, 233, 243, 252, 276, 291, 291, 312, 339, 358, 420, 427, 529, 535, 549, 594, 618, 637], "ζ = 1/2": [55, 66, 71, 83, 110, 112, 123, 142, 155, 158, 170, 180, 206, 224, 237, 245, 276, 288, 289, 311, 355, 387, 400, 420, 526, 535, 551, 617, 619, 619]}, "(0, ζ, 0)": {"ζ = 0": [0, 0, 0, 85, 90, 104, 108, 141, 147, 171, 186, 201, 203, 240, 274, 278, 288, 296, 296, 314, 345, 356, 407, 425, 534, 545, 561, 580, 618, 623], "ζ = 1/4*": [58, 65, 94, 100, 116, 121, 136, 138, 175, 181, 192, 198, 215, 222, 230, 258, 280, 291, 305, 331, 356, 357, 384, 436, 505, 530, 545, 548, 635, 636], "ζ = 1/2": [102, 102, 104, 104, 123, 123, 162, 162, 172, 172, 190, 190, 224, 224, 242, 242, 274, 274, 323, 323, 345, 345, 421, 421, 496, 496, 535, 535, 641, 641]}, "(0, 0, ζ)": {"ζ = 0": [0, 0, 0, 85, 91, 103, 104, 141, 147, 171, 186, 203, 240, 241, 261, 274, 278, 292, 296, 306, 314, 351, 425, 466, 534, 535, 548, 580, 618, 619], "ζ = 1/4*": [21, 39, 56, 86, 96, 97, 105, 147, 147, 172, 177, 203, 239, 244, 258, 269, 275, 287, 290, 313, 315, 342, 428, 468, 533, 535, 552, 577, 618, 619], "ζ = 1/2": [31, 61, 74, 85, 92, 105, 109, 147, 149, 165, 175, 202, 244, 249, 251, 257, 270, 283, 289, 316, 325, 328, 429, 471, 532, 535, 554, 574, 618, 618]}}, "density_of_states": {"bin_width_cm-1": 40, "percent_of_modes": [1, 5, 13, 8, 10, 11, 9, 8, 4, 4, 5, 1, 4, 7, 2, 4, 3]}, "mean_frequency_cm-1": 287, "mean_frequency_by_element_cm-1": {"La": 133, "In": 177, "O": 375}, "debye_temperature_of_the_mean_frequency_K": 550, "widest_gap_cm-1": 0, "zero_point_energy_meV_per_atom": 53.3, "vibrational_free_energy_meV_per_atom": {"50 K": 53, "100 K": 51, "200 K": 39, "298 K": 18, "600 K": -85, "1000 K": -278}, "vibrational_entropy_J_per_K_mol_atoms": {"50 K": 2.0, "100 K": 6.8, "200 K": 16.5, "298 K": 24.1, "600 K": 39.9, "1000 K": 52.2}, "isochoric_heat_capacity_J_per_K_mol_atoms": {"50 K": 4.2, "100 K": 10.3, "200 K": 17.5, "298 K": 20.7, "600 K": 23.7, "1000 K": 24.5}, "isochoric_specific_heat_at_298_K_J_per_g_K": 0.343, "mean_on_site_force_constant_N_per_m": {"La": 178, "In": 292, "O": 154}, "rms_displacement_along_one_axis_at_298_K_Å": {"La": 0.076, "In": 0.075, "O": 0.093}, "rms_displacement_along_one_axis_at_0_K_Å": {"La": 0.033, "In": 0.034, "O": 0.059}, "rms_displacement_by_axis_at_298_K_Å": {"La": {"a": 0.082, "b": 0.071, "c": 0.077}, "In": {"a": 0.075, "b": 0.066, "c": 0.089}, "O": {"a": 0.097, "b": 0.085, "c": 0.101}}}, "structure": {"cell": {"a": 6.135, "b": 4.114, "c": 6.7, "beta": 105.23}, "sites": [["La", "2e", 0.0231, 0.25, 0.2475], ["In", "2e", 0.4919, 0.25, 0.6941], ["O", "2e", 0.1468, 0.25, 0.6531], ["O", "2e", 0.4504, 0.25, 0.3567], ["O", "2e", 0.8125, 0.25, 0.9005]], "relaxed_in": "r²SCAN", "starting_structure": "a calculated one from the Alexandria database"}, "ground_state": {"method": "r²SCAN", "program": "dft", "energy_above_hull_meV_per_atom": 82, "magnetic_order": "none"}, "notes_on_the_results": {"notes": ["The zone's boundary is listed only where a wave doubles the cell. The softest mode there has 57% of its kinetic energy on In, 27% on La and 15% on O.", "The spectrum has no gap wider than 6 cm⁻¹.", "The remaining notes are on the crystal's structure and ground state.", "The crystal lies 82 meV per atom above another structure of this formula, a measured one (COD 2013696) in space group Pnma."]}, "run_times": {"this_property": ["r²SCAN single point, 21 runs (10 atoms, 128 k-points): 11 to 19 s each on 4 vCPUs (AMD EPYC), summing to 5.9 min.", "r²SCAN single point, 92 runs: from 10 s (20 atoms, 64 k-points) to 36 s (40 atoms, 32 k-points) on 16 vCPUs, summing to 26 min.", "r²SCAN DFPT permittivity and Born charges with their ground state (10 atoms, 54 k-points, further k-points of its own for the field's response): 14 s on 16 vCPUs (AMD EPYC).", "phonopy, phonon spectrum and thermal properties from given force constants (10 atoms): 3 s on 4 vCPUs (AMD EPYC).", "phonopy, phonon density of states from given force constants (10 atoms): 2 s on 4 vCPUs (AMD EPYC).", "phonopy, phonon dispersion from given force constants (10 atoms): 2 s on 4 vCPUs (AMD EPYC).", "Together these used 7.3 vCPU-hours."]}}